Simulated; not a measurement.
{"formula": "CuAuZn2", "space_group": "Fm-3m", "property": "phonon-limited electrical resistivity", "method": {"name": "An attempt at harmonic phonons and their coupling to the electrons by linear response in r²SCAN, without spin–orbit coupling", "program": "dft", "known_error": "In our tests, several metals that have been made had an imaginary phonon in PBEsol, and of the 48 that didn't, three had one in r²SCAN."}, "notes": ["The remaining notes are on the crystal's structure and ground state.", "A real form can lie above another if it is made at high pressure or temperature. DFT can also misrank two forms, as r²SCAN puts rutile above anatase, and hcp Co above bcc."], "structure": {"cell": {"a": 6.094}, "sites": [["Cu", "4a", 0, 0, 0], ["Au", "4b", 0.5, 0.5, 0.5], ["Zn", "8c", 0.25, 0.25, 0.25]], "relaxed_in": "r²SCAN", "starting_structure": "a measured one from the Crystallography Open Database"}, "values": {"resistivity_300K_microohm_cm": null}, "ground_state": {"method": "r²SCAN", "program": "dft", "energy_above_hull_meV_per_atom": 15, "magnetic_order": "none"}, "notes_on_the_results": {"notes": ["No value is given. In r²SCAN it has an imaginary harmonic phonon, of 3.1i meV at q = (0.67, 0.67, 0) in the reciprocal axes of the cell that is given. The crystal may distort, or be held by its atoms' own motion, or the functional may be wrong. A mode this small can also come from too few k-points. In that phonon, Zn has 48% of the atoms' mean square displacement, Au 28% and Cu 24%. Of the mean square motion between Zn and its nearest neighbours (Cu and Au), nearly all is across the bonds. The run stops at the first phonon past about 2.5i meV, so any that it hadn't reached may be more strongly imaginary. Spin–orbit coupling is left out, which may matter with Au.", "The remaining notes are on the crystal's structure and ground state.", "The crystal lies 15 meV per atom above another structure of this formula, one from Alexandria in space group I-4m2."]}, "run_times": {"this_property": ["r²SCAN single point (4 atoms, 6×6×6 k-mesh): 3 s on 4 vCPUs (Intel Xeon 6975P-C).", "r²SCAN relaxation, 2 runs (4 atoms, 4 steps): 8 s (9×9×9 k-mesh) and 11 s (16×16×16 k-mesh) on 4 vCPUs (Intel Xeon).", "r²SCAN DFPT electron–phonon coupling with its ground state, Boltzmann resistivity and Eliashberg equations, stopped early after an imaginary phonon (4 atoms, 9×9×9 k-mesh, 3×3×3 q-mesh): 5.5 min on 16 vCPUs (AMD EPYC).", "Together these used 90 vCPU-minutes."]}}